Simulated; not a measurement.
{"formula": "Fe2PtCu", "space_group": "I4/mmm", "property": "relaxed structure and formation energy", "method": {"name": "r²SCAN", "program": "dft", "known_error": "On magnetic metals in our tests, it missed measured formation enthalpies by 0.08 eV per atom and volumes by 2% on average. Its competing phases and elements may have used any of our builds. Put on one zero, their energies agreed within 0.13 meV per atom in nine of ten, but about one magnetic run in fifty ended in another state."}, "notes": ["A learned potential took the relaxation's first steps, and DFT finished it. No distortion of lower symmetry was looked for, except any that an order of spins or orbitals brings, so the crystal may be unstable against one.", "The values with spin–orbit coupling rest on a further run, with no atom moved and the spins started along c. All the others leave it out.", "The hull is built from a list of measured and predicted phases of these elements, in the same method. Most of those were relaxed by a learned potential and then loosely by DFT, which in a few left the potential's cell as it was.", "In our tests the cohesive energies of 22 transition metals missed by 0.4 eV per atom on average, and a compound carries its elements' errors in proportion.", "The states at the Fermi level are averaged over about 0.1 eV.", "The formation energy is relative to ferromagnetic bcc Fe, fcc Pt and fcc Cu.", "Our list of phases has no other structure of this formula, so none was compared.", "r²SCAN puts the magnetic metals Cr, Fe and Co too low in energy beside many of their compounds, so one that has been made can seem unstable, most of all where that element is among its competing phases. In our tests, the formation energies of CoSb, Co₂P, Zr₂Co, HfCo₂, FeGe, FeSi and Cr₃Si lay about 0.1 to 0.2 eV per atom above measured ones, but those of Pt's alloys with Cr or Fe (CrPt₃, FePt, FePt₃ and Fe₃Pt) lay about as far below.", "r²SCAN can give a metal moments that are too large, or that the real one lacks, and can choose the wrong order."], "values": {"formation_energy_eV_per_atom": -0.135, "energy_above_hull_meV_per_atom": 57, "cohesive_energy_eV_per_atom": 4.86, "band_gap_eV": 0.0, "states_at_fermi_level_per_eV_per_atom": 0.57, "unenhanced_sommerfeld_coefficient_mJ_per_K2_per_mol_of_atoms": 1.35, "density_g_per_cm3": 11.92, "volume_Å3_per_atom": 12.89, "magnetic_order": "ferromagnetic", "kind_of_order_is_decided_in_this_method": true, "net_moment_μB_per_formula_unit": 6.54, "formation_energy_with_spin_orbit_eV_per_atom": -0.13, "band_gap_with_spin_orbit_eV": 0.0, "states_at_fermi_level_with_spin_orbit_per_eV_per_atom": 0.59, "dimensions_of_bonding": 3, "is_polar": false, "nearest_neighbours_Å": {"Fe–Fe": 2.59, "Pt–Cu": 2.59}, "neighbours": {"Fe": "4 Fe at 2.59 Å, 4 Pt at 2.65 Å and 4 Cu at 2.65 Å [cuboctahedron]", "Pt": "4 Cu at 2.59 Å and 8 Fe at 2.65 Å [cuboctahedron]", "Cu": "4 Pt at 2.59 Å and 8 Fe at 2.65 Å [cuboctahedron]"}, "shortest_distances_of_other_pairs_Å": {"Pt–Pt": 3.67, "Cu–Cu": 3.67}, "lowest_mixture_of_other_formulas": [{"formula": "Fe3Pt", "space_group": "Pm-3n", "share_of_atoms": 0.625, "formation_energy_eV_per_atom": -0.207, "structure_is_from": "Alexandria"}, {"formula": "PtCu7", "space_group": "Fm-3m", "share_of_atoms": 0.25, "formation_energy_eV_per_atom": -0.088, "structure_is_from": "Alexandria"}, {"formula": "FePt2Cu", "space_group": "I4/mmm", "share_of_atoms": 0.125, "formation_energy_eV_per_atom": -0.327, "structure_is_from": "OQMD"}], "energy_above_that_mixture_meV_per_atom": 57}, "structure": {"cell": {"a": 3.668, "c": 7.667}, "sites": [["Fe", "4d", 0, 0.5, 0.25], ["Pt", "2a", 0, 0, 0], ["Cu", "2b", 0, 0, 0.5]], "relaxed_in": "r²SCAN", "before_relaxation": {"source": "a calculated one from the Alexandria database", "space_group": "I4/mmm", "cell": {"a": 3.685, "c": 7.691}, "sites": [["Fe", "4d", 0, 0.5, 0.25], ["Pt", "2a", 0, 0, 0], ["Cu", "2b", 0, 0, 0.5]]}}, "notes_on_the_results": {"notes": ["The Fe₃Pt in the mixture lies 52 meV per atom below a measured form, which is in space group Pm-3m (COD 1523353)."]}, "run_times": {"relaxation_and_ground_state": ["The learned potential PET-OMat, first guess at the structure, which DFT may not use (4 atoms): 9 s on 4 vCPUs (AMD EPYC).", "r²SCAN single point, 14 runs: from 4 s (4 atoms, 600 k-points, spin-polarised, light settings) to 37 s (16 atoms, 200 k-points, spin-polarised, light settings) on 4 vCPUs, summing to 2.8 min.", "r²SCAN single point (16 atoms, 216 k-points, spin-polarised, light settings): 18 s on 16 vCPUs (Intel Xeon).", "r²SCAN relaxation (4 atoms, 800 k-points, spin-polarised, 5 steps): 17 s on 4 vCPUs (Intel Xeon).", "r²SCAN relaxation, 5 runs (spin-polarised): from 9 s (8 atoms, 384 k-points, 2 steps) to 48 s (8 atoms, 400 k-points, 6 steps) on 16 vCPUs (Intel Xeon), summing to 1.9 min.", "r²SCAN single point (8 atoms, 300 k-points, spin-polarised, light settings): 35 s on 4 vCPUs (Intel Xeon).", "r²SCAN single point with band energies (4 atoms, 3,888 k-points, bands at 336 k-points, spin-polarised): 19 s on 16 vCPUs (Intel Xeon).", "r²SCAN single point with density of states (4 atoms, 3,456 k-points, spin-polarised): 10 s on 16 vCPUs (Intel Xeon).", "r²SCAN+SOC single point with density of states (4 atoms, 3,456 k-points): 41 s on 16 vCPUs (Intel Xeon).", "Together these used 68 vCPU-minutes."]}}